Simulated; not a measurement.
{"formula": "V3O7", "space_group": "Pmmn", "property": "infrared spectrum", "method": {"name": "r²SCAN+U+rVV10 (U = 1 eV on V), from the harmonic vibrations at Γ and the Born charges, with those charges from Berry phases, and with the electronic permittivity in HSE06", "program": "dft", "known_error": "In our tests of r²SCAN on 200 measured infrared and Raman lines of 41 crystals, half of the frequencies were within 1.6% and nine in ten within 7%, soft ones worst, but no intensity was compared with a measurement; none of those tests was on a magnet."}, "notes": ["In our tests HSE06's electronic permittivity was 5% below the measured one in MnO, and 7 to 25% below PBEsol+U's in four oxides.", "By symmetry, the optical modes are 9Ag + 5B1g + 7B2g + 9B3g, seen in Raman spectra alone; 8B1u + 8B2u + 6B3u, seen in infrared spectra alone; and 5Au, seen in neither.", "Only a few kinds of bond are examined in naming a mode's motion, so it may also stretch others.", "The lines are at their harmonic, transverse frequencies. Stability away from Γ wasn't calculated. Intensities are areas, averaged over directions and for a mole of the formula as it's written. A relative one has the largest as 100, and is null where symmetry forbids the line. Brackets give the direction of the field that is absorbed. Only the main shares of the kinetic energy are given.", "The remaining notes are on the crystal's structure and ground state.", "r²SCAN+U+rVV10 can choose the wrong magnetic order, or give one to a crystal that really has none.", "A U can give moments to a compound with one d electron that really has none, as it does the metal SrVO₃, and VO₂, whose ions really pair."], "caution": "Some of these results are doubtful; see the notes after them.", "values": {"infrared_active_lines": 22, "strongest_line_cm-1": 589, "its_intensity_km_per_mol": 3447, "total_intensity_km_per_mol": 11599, "highest_polar_longitudinal_frequency_cm-1": 1112, "lines": [{"frequency_cm-1": 86, "symmetry": "B2u (∥ b)", "relative_intensity": 0, "raman_active": false, "kinetic_energy": "V 56%, O 44%"}, {"frequency_cm-1": 115, "symmetry": "Au", "relative_intensity": null, "raman_active": false, "kinetic_energy": "O 61%, V 39%"}, {"frequency_cm-1": 121, "symmetry": "Ag", "relative_intensity": null, "raman_active": true, "kinetic_energy": "O 51%, V 49%"}, {"frequency_cm-1": 143, "symmetry": "B2g", "relative_intensity": null, "raman_active": true, "kinetic_energy": "O 63%, V 37%"}, {"frequency_cm-1": 150, "symmetry": "B3g", "relative_intensity": null, "raman_active": true, "kinetic_energy": "O 74%, V 26%"}, {"frequency_cm-1": 155, "symmetry": "B1u (∥ c)", "relative_intensity": 0, "raman_active": false, "kinetic_energy": "V 55%, O 45%"}, {"frequency_cm-1": 173, "symmetry": "B3u (∥ a)", "relative_intensity": 0, "raman_active": false, "kinetic_energy": "O 89%"}, {"frequency_cm-1": 184, "symmetry": "Ag", "relative_intensity": null, "raman_active": true, "kinetic_energy": "O 50%, V 50%"}, {"frequency_cm-1": 209, "symmetry": "Au", "relative_intensity": null, "raman_active": false, "kinetic_energy": "O 68%, V 32%"}, {"frequency_cm-1": 212, "symmetry": "B1u (∥ c)", "relative_intensity": 0, "raman_active": false, "kinetic_energy": "V 53%, O 47%"}, {"frequency_cm-1": 216, "symmetry": "B3g", "relative_intensity": null, "raman_active": true, "kinetic_energy": "V 58%, O 42%"}, {"frequency_cm-1": 235, "symmetry": "Ag", "relative_intensity": null, "raman_active": true, "kinetic_energy": "V 71%, O 29%"}, {"frequency_cm-1": 237, "symmetry": "B3u (∥ a)", "relative_intensity": 82, "raman_active": false, "kinetic_energy": "O 64%, V 36%"}, {"frequency_cm-1": 240, "symmetry": "B3g", "relative_intensity": null, "raman_active": true, "kinetic_energy": "O 56%, V 44%"}, {"frequency_cm-1": 248, "symmetry": "B2u (∥ b)", "relative_intensity": 0, "raman_active": false, "kinetic_energy": "O 88%"}, {"frequency_cm-1": 255, "symmetry": "B2g", "relative_intensity": null, "raman_active": true, "kinetic_energy": "O 69%, V 31%"}, {"frequency_cm-1": 256, "symmetry": "B2u (∥ b)", "relative_intensity": 0, "raman_active": false, "kinetic_energy": "O 90%"}, {"frequency_cm-1": 257, "symmetry": "B3u (∥ a)", "relative_intensity": 17, "raman_active": false, "kinetic_energy": "O 86%"}, {"frequency_cm-1": 275, "symmetry": "Au", "relative_intensity": null, "raman_active": false, "kinetic_energy": "O 82%, V 18%"}, {"frequency_cm-1": 278, "symmetry": "B1g", "relative_intensity": null, "raman_active": true, "kinetic_energy": "O 94%"}, {"frequency_cm-1": 281, "symmetry": "B2g", "relative_intensity": null, "raman_active": true, "kinetic_energy": "O 87%"}, {"frequency_cm-1": 293, "symmetry": "B1u (∥ c)", "relative_intensity": 0, "raman_active": false, "kinetic_energy": "O 70%, V 30%"}, {"frequency_cm-1": 296, "symmetry": "B3g", "relative_intensity": null, "raman_active": true, "kinetic_energy": "O 50%, V 50%"}, {"frequency_cm-1": 302, "symmetry": "Ag", "relative_intensity": null, "raman_active": true, "kinetic_energy": "V 65%, O 35%"}, {"frequency_cm-1": 322, "symmetry": "B1g", "relative_intensity": null, "raman_active": true, "kinetic_energy": "O 92%"}, {"frequency_cm-1": 346, "symmetry": "B3g", "relative_intensity": null, "raman_active": true, "kinetic_energy": "O 78%, V 22%"}, {"frequency_cm-1": 359, "symmetry": "B2g", "relative_intensity": null, "raman_active": true, "kinetic_energy": "O 82%, V 18%"}, {"frequency_cm-1": 361, "symmetry": "Au", "relative_intensity": null, "raman_active": false, "kinetic_energy": "O 98%"}, {"frequency_cm-1": 362, "symmetry": "B3u (∥ a)", "relative_intensity": 2, "raman_active": false, "kinetic_energy": "O 94%"}, {"frequency_cm-1": 374, "symmetry": "B2u (∥ b)", "relative_intensity": 14, "raman_active": false, "kinetic_energy": "V 54%, O 46%"}, {"frequency_cm-1": 380, "symmetry": "B3u (∥ a)", "relative_intensity": 7, "raman_active": false, "kinetic_energy": "V 64%, O 36%"}, {"frequency_cm-1": 381, "symmetry": "Ag", "relative_intensity": null, "raman_active": true, "kinetic_energy": "O 86%"}, {"frequency_cm-1": 402, "symmetry": "B3g", "relative_intensity": null, "raman_active": true, "kinetic_energy": "V 64%, O 36%"}, {"frequency_cm-1": 410, "symmetry": "B1g", "relative_intensity": null, "raman_active": true, "kinetic_energy": "O 95%"}, {"frequency_cm-1": 435, "symmetry": "B2g", "relative_intensity": null, "raman_active": true, "kinetic_energy": "O 94%"}, {"frequency_cm-1": 442, "symmetry": "B2u (∥ b)", "relative_intensity": 7, "raman_active": false, "kinetic_energy": "O 64%, V 36%"}, {"frequency_cm-1": 443, "symmetry": "B1u (∥ c)", "relative_intensity": 8, "raman_active": false, "kinetic_energy": "O 77%, V 23%"}, {"frequency_cm-1": 472, "symmetry": "B3g", "relative_intensity": null, "raman_active": true, "kinetic_energy": "O 93%"}, {"frequency_cm-1": 484, "symmetry": "B1g", "relative_intensity": null, "raman_active": true, "kinetic_energy": "V 63%, O 37%"}, {"frequency_cm-1": 486, "symmetry": "Ag", "relative_intensity": null, "raman_active": true, "kinetic_energy": "O 98%"}, {"frequency_cm-1": 516, "symmetry": "B2g", "relative_intensity": null, "raman_active": true, "kinetic_energy": "V 76%, O 24%"}, {"frequency_cm-1": 549, "symmetry": "B2u (∥ b)", "relative_intensity": 21, "raman_active": false, "kinetic_energy": "O 55%, V 45%"}, {"frequency_cm-1": 589, "symmetry": "B3u (∥ a)", "relative_intensity": 100, "raman_active": false, "kinetic_energy": "O 90%", "motion": "stretches V–O"}, {"frequency_cm-1": 601, "symmetry": "Au", "relative_intensity": null, "raman_active": false, "kinetic_energy": "O 92%", "motion": "stretches V–O"}, {"frequency_cm-1": 618, "symmetry": "B1u (∥ c)", "relative_intensity": 1, "raman_active": false, "kinetic_energy": "O 73%, V 27%"}, {"frequency_cm-1": 684, "symmetry": "B2g", "relative_intensity": null, "raman_active": true, "kinetic_energy": "O 81%, V 19%", "motion": "stretches V–O"}, {"frequency_cm-1": 694, "symmetry": "B1g", "relative_intensity": null, "raman_active": true, "kinetic_energy": "O 81%, V 19%", "motion": "stretches V–O"}, {"frequency_cm-1": 754, "symmetry": "B2u (∥ b)", "relative_intensity": 15, "raman_active": false, "kinetic_energy": "O 94%", "motion": "stretches V–O"}, {"frequency_cm-1": 781, "symmetry": "Ag", "relative_intensity": null, "raman_active": true, "kinetic_energy": "O 98%", "motion": "stretches V–O"}, {"frequency_cm-1": 781, "symmetry": "B3g", "relative_intensity": null, "raman_active": true, "kinetic_energy": "O 93%", "motion": "stretches V–O"}, {"frequency_cm-1": 801, "symmetry": "B1u (∥ c)", "relative_intensity": 2, "raman_active": false, "kinetic_energy": "O 90%", "motion": "stretches V–O"}, {"frequency_cm-1": 982, "symmetry": "Ag", "relative_intensity": null, "raman_active": true, "kinetic_energy": "O 77%, V 23%", "motion": "stretches V–O"}, {"frequency_cm-1": 984, "symmetry": "B1u (∥ c)", "relative_intensity": 19, "raman_active": false, "kinetic_energy": "O 77%, V 23%", "motion": "stretches V–O"}, {"frequency_cm-1": 1014, "symmetry": "B2u (∥ b)", "relative_intensity": 0, "raman_active": false, "kinetic_energy": "O 78%, V 22%", "motion": "stretches V–O"}, {"frequency_cm-1": 1015, "symmetry": "B1u (∥ c)", "relative_intensity": 41, "raman_active": false, "kinetic_energy": "O 77%, V 23%", "motion": "stretches V–O"}, {"frequency_cm-1": 1037, "symmetry": "B3g", "relative_intensity": null, "raman_active": true, "kinetic_energy": "O 76%, V 24%", "motion": "stretches V–O"}, {"frequency_cm-1": 1040, "symmetry": "Ag", "relative_intensity": null, "raman_active": true, "kinetic_energy": "O 76%, V 24%", "motion": "stretches V–O"}]}, "structure": {"origin_choice": 2, "cell": {"a": 5.393, "b": 10.659, "c": 4.196}, "sites": [["V", "2a", 0.25, 0.25, 0.119], ["V", "4e", 0.25, 0.5234, 0.8878], ["O", "2a", 0.25, 0.25, 0.4977], ["O", "4e", 0.25, 0.5294, 0.5128], ["O", "8g", 0.0206, 0.1144, 0.9989]], "relaxed_in": "r²SCAN+U+rVV10 (U = 1 eV on V)", "starting_structure": "a calculated one from the Alexandria database"}, "ground_state": {"method": "r²SCAN+U+rVV10", "program": "dft", "energy_above_hull_meV_per_atom": 43, "magnetic_order": "ferromagnetic", "kind_of_order_is_decided_in_this_method": false}, "notes_on_the_results": {"notes": ["The second strongest line, at 237 cm⁻¹, is 82% as strong as the strongest, so a small error could make them change places.", "The Born charges, as means over directions and each element's atoms, are 4.53 for V and −1.94 for O. A line's dipole needn't follow from the mean Born charges, since their principal values run from 2.67 to 7.73 for V and from −4.46 to −0.37 for O.", "The remaining notes are on the crystal's structure and ground state.", "Another structure of this formula, one from the Materials Project in space group C2/c, lies 36 meV per atom below the crystal.", "The magnetic order is undecided, since the lowest states are too close to rank with confidence."]}, "run_times": {"this_property": ["r²SCAN+U+rVV10 finite-difference Γ-point phonons with their ground state (20 atoms, 96 k-points, spin-polarised): 5.9 min on 16 vCPUs (Intel Xeon).", "r²SCAN+U+rVV10 single point with Berry-phase polarisation, 21 runs (20 atoms, 252 k-points, spin-polarised): 23 s to 2.4 min each on 16 vCPUs, summing to 28 min.", "HSE06 single point (20 atoms, 32 k-points, spin-polarised): 3.5 min on 16 vCPUs (Intel Xeon).", "HSE06 DFPT permittivity and Born charges with their ground state (20 atoms, 32 k-points, further k-points of its own for the field's response, spin-polarised): 8.8 min on 32 vCPUs (Intel Xeon).", "Together these used 15 vCPU-hours."]}}